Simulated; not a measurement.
{"formula": "ScCo5Al4", "space_group": "P4/mmm", "property": "orbital make-up of the electronic states", "method": {"name": "r²SCAN, with Löwdin's projections of the states", "program": "our DFT code", "known_error": "In our tests on 61 crystals, our DFT code and VASP agreed within 0.05 eV on a centre and 1 point on a share nine times in ten, but another choice of orbitals often changes a share by 10 to 60% of itself, and typically moves a centre by 0.1 eV, or by 0.3 for an early metal's d and 0.7 for a metal's p."}, "notes": ["Our DFT code projects the states on free atoms' orbitals, made orthogonal by Löwdin's method, and our own script averages over energy, so counts and shares are approximate.", "A shell's centre is the mean energy of the middle 80% of its filled states, over all its element's atoms, and its marks are the means around their 10% and 90% points. Its count includes its share of the bonds, so a formally empty shell has one too.", "Energies are from the Fermi level, and states are counted down to −12 eV, or −17 for Sc 3d and Al 3p. A shell may have gaps between its marks, so its centre is a mean and needn't be a level. Weight in a distant band can pull a mark far out, and the centre too.", "Densities of states are of both spins, and are converged to about 5%, except beside narrow peaks and in dips. Those at the Fermi level are averaged over about 0.1 eV, so beside a steep edge they take in its tail.", "The rest of the states lies in shells that aren't named, such as most elements' outer s, or in no orbital, as between the atoms. Most metals' empty p shells aren't projected on, so their neighbours' counts and shares take in part of that weight.", "The d shell of Sc is wide enough to take in part of the neighbours' states, so its weight in the filled states and at the Fermi level can be too high.", "The remaining notes are on the crystal's structure and ground state.", "r²SCAN puts the magnetic metals Cr, Fe and Co too low in energy beside many of their compounds, so one that has been made can seem unstable, most of all where that element is among its competing phases.", "r²SCAN can give a metal moments that are too large, or that the real one lacks, and can choose the wrong order."], "caution": "The crystal's structure or ground state is in some doubt; see the notes after the results.", "values": {"filled_shells": {"Sc 3d": {"electrons_per_atom": 2.0, "centre_eV": -1.93, "lower_mark_eV": -3.7, "upper_mark_eV": -0.6}, "Co 3d": {"electrons_per_atom": 8.0, "centre_eV": -1.74, "lower_mark_eV": -3.5, "upper_mark_eV": -0.7}, "Al 3p": {"electrons_per_atom": 2.4, "centre_eV": -4.04, "lower_mark_eV": -7.8, "upper_mark_eV": -1.2}}, "states_at_the_fermi_level_per_eV_per_atom": 0.27, "mean_states_per_eV_per_atom_in_ranges_from_the_fermi_level": {"−1.5 to 0 eV": 1.43, "−0.3 to 0 eV": 0.38, "0 to 0.3 eV": 0.23, "0 to 1.5 eV": 0.44}, "shares_at_the_fermi_level_percent": {"Co 3d": 60, "Al 3p": 16, "Sc 3d": 9, "the rest": 15}, "states_at_the_fermi_level_per_eV_per_atom_of_its_element": {"Sc 3d": 0.25, "Co 3d": 0.33, "Al 3p": 0.11}}, "structure": {"cell": {"a": 2.878, "c": 14.666}, "sites": [["Sc", "1a", 0, 0, 0], ["Co", "1d", 0.5, 0.5, 0.5], ["Co", "2h", 0.5, 0.5, 0.1168], ["Co", "2h", 0.5, 0.5, 0.3095], ["Al", "2g", 0, 0, 0.2107], ["Al", "2g", 0, 0, 0.404]], "relaxed_in": "r²SCAN", "starting_structure": "a calculated one from the Alexandria database"}, "ground_state": {"method": "r²SCAN", "program": "our DFT code", "energy_above_hull_meV_per_atom": 43, "magnetic_order": "antiferromagnetic"}, "notes_on_the_results": {"notes": ["Within 1.5 eV of the Fermi level the density of states, per eV and atom and averaged over about 0.1 eV, is highest (2.46) at the lower end of that range. Within 1.5 eV of the Fermi level it is lowest (0.22) at +0.30 eV.", "The remaining notes are on the crystal's structure and ground state.", "In its magnetic order, a distortion strains the crystal by up to 1.0%, which is averaged out in the structure that is given."]}, "run_times": {"this_property": ["Our DFT code, r²SCAN single point with density of states (20 atoms, 216 k-points, 1,380-point k-mesh for the density of states, spin-polarised): 3.1 min on 16 vCPUs (AMD EPYC)."]}}